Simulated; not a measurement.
{"fragment": "N", "formula": "N", "covered_by": "CHC*, 4 in the cell, or 3.7 a nm²", "face": "Ir(211)", "about": "Part of a network of reactions for the thermal atomic layer deposition of Ir on itself. The slab was cut from the crystal at rev-vdW-DF2's lattice (a = 3.859 Å), and is 8.5 Å thick, with its lowest 50% of atoms held. It has (111) terraces three atoms wide, between (100) steps. In rev-vdW-DF2's tests of this slab with Cl, CO and an adatom, a finer k-mesh than the energies' moved an energy of adsorption by up to 0.008 eV (0.4%), a wider cell (where the site was the same) by 0.009 eV (0.5%), and more held layers by 0.02 eV (1.2%), where the percentages are of those energies' mean size.", "method": "Plane-wave PAW DFT in our DFT code. rev-vdW-DF2 made the structures and vibrations, from starts that learned potentials proposed, and r²SCAN+rVV10, optB88-vdW and RPBE are single points on those structures. optB88-vdW is close kin to rev-vdW-DF2, so their agreement shows little. RPBE has no dispersion, so it binds large fragments too weakly, to the slab and to each other. A star marks what is adsorbed. Energies are electronic, with no zero-point energy unless they say so. PET-MAD ran with D3 dispersion. The slab is Ir72, with its lowest 36 atoms held, in a cell of 1.09 nm² by 25 Å, with a dipole correction. Its k-mesh is 2×2 shifted for structures and 3×3 shifted for energies, which are extrapolated from a Gaussian smearing of 0.2 eV. Each energy had a search for lower electronic states. rev-vdW-DF2's also tested for a magnet, and the other methods have spin only where it found one. In a bond or a structure the slab's atoms are marked (s) and the layer's (l), and z is from the slab's highest atom under the layer alone. Atoms count as bonded within 1.22 times the sum of their covalent radii plus 0.1 Å, and hollows of different stacking aren't told apart. Wavenumbers are with the slab held still, so by the reduced mass the stretch of a bond to one of its atoms is too low, by up to about half where that atom is much the lighter. The layer is held still too, so the stretch of a heavy atom's bond to one of its light atoms can be several times too low. The layer's copies are spectators, and whatever the equation names is added to them. Every structure has that same count, which stay whole on the slab but are arranged anew, and its energy is taken against the layer alone, as its own search arranged it, which needn't be the lowest way. What is added can squeeze the spectators into the rest of a small cell, which can cost more than on a wide face at this coverage. Only a metal atom that is added, bare or in a complex, may bond to spectators, and not if one of its ligands is their like. Any other bond to one counts as another species, and so as another step. Whether such a layer would form, or last at a process's temperature, isn't tested here.", "the_layer_alone_in_rev-vdW-DF2": {"copies_by_their_bonds": {"C to 2 Ir; C to 3 Ir": 4}}, "known_errors": ["Against 9 binding energies of H, O and small molecules on Ru, Rh and Ir, derived from measurements, the mean absolute error was 0.33 eV (29% of the mean size) in rev-vdW-DF2, 0.49 (43%) in r²SCAN+rVV10, 0.33 (29%) in optB88-vdW and 0.29 (25%) in RPBE. In rev-vdW-DF2, all of them were too strong. RPBE's error is mostly that of NH₃ and two alkanes, which it binds too weakly or not at all. In rev-vdW-DF2, 7 differences between them of over 0.2 eV (0.61 on average) were 25% off, and 100% had the right sign. So rev-vdW-DF2 missed our pass mark (0.2 eV and 25%, with differences under 50% off and 85% right in sign). Trends between faces are barely tested. No measured case had a halogen, a precursor or a large ligand, or was on Mo or a compound.", "That check is of clean faces. Among spectators only two values were checked, water's binding among O on Ru and CO's barrier to burning among O on Rh (with 0.44 of a layer, against the measured 0.5), and the mean absolute error was 0.18 eV (20% of the mean size) in rev-vdW-DF2, 0.33 (37%) in r²SCAN+rVV10, 0.18 (21%) in optB88-vdW and 0.27 (30%) in RPBE. These are too few for a pass.", "A lower arrangement may exist. A fragment that is no step's reactant has seldom had such a start.", "Of 161 random states and tops on covered faces, a search twice as long from another seed found one lower by over 0.1 eV for 29 (18%), by 1.12 eV at most, and only a higher one for 25. It found one for 1 of the 2 that had none.", "In 14 random cases with no spin in the narrower cells, VASP's r²SCAN+rVV10 gave the saddles' heights over their two ends within 0.008 eV of this program's on average (1.0% of their mean size), and 0.04 eV at worst."], "search": "The learned potential PET-MAD relaxed 68 starts, and then 32 changes to the lowest. Another learned potential relaxed the lowest again. DFT relaxed 3 of the proposed structures.", "reaction": "NH3(g) → N* + 1.5 H2(g)", "its_energy_eV": {"covered": {"rev-vdW-DF2": 0.92, "r²SCAN+rVV10": 1.01, "optB88-vdW": 0.92, "RPBE": 1.29, "range": "0.37 eV, 36% of their mean size (0.09 eV without RPBE)", "signs": "agree"}, "clean": {"rev-vdW-DF2": 0.2, "r²SCAN+rVV10": 0.23, "optB88-vdW": 0.17, "RPBE": 0.47}}, "rise_from_the_clean_face_eV": {"rev-vdW-DF2": 0.72, "r²SCAN+rVV10": 0.78, "optB88-vdW": 0.74, "RPBE": 0.82, "range": "0.10 eV, 13% of their mean size (0.06 eV without RPBE)", "signs": "agree"}, "in_rev-vdW-DF2": {"bonded": "N to 3 Ir", "bonded_on_the_clean_face": "N to 2 Ir", "bonds_to_the_slab_Å": {"N1–Ir(s)": [1.92, 1.92, 2.02]}, "bader_charge_e": -0.77, "work_function_eV": {"the_layer_alone": 4.77, "with_it": 4.77}, "wavenumbers_cm-1": "388 505 559", "to_the_nearest_spectators_Å": ["N1–C(l) 3.40", "N1–C(l) 3.57", "N1–C(l) 3.65"], "structure_Å": "N1 0.00 0.00 0.86; Ir(s) -0.83 -1.09 -0.63; Ir(s) -0.50 1.64 0.00; Ir(s) 1.70 -0.17 -0.01; C(l) -1.98 -2.62 -0.04; C(l) 3.57 0.14 0.84; C(l) -0.71 3.58 0.81"}, "run_times": ["a search for a fragment's layers with the learned potential PET-MAD (108 atoms): 3,135 s on 16 vCPUs (AMD EPYC).", "anneals by molecular dynamics, and relaxations with a learned potential, and not DFT (84 atoms): 83 s on one shared H100.", "relaxations with a learned potential, and not DFT, 2 runs (84 to 85 atoms): 1 s each on one shared H100.", "rev-vdW-DF2 relaxation of a slab in our DFT code, 8 runs (84 to 85 atoms): 59 to 202 s each on 16 vCPUs (AMD EPYC, Intel Xeon).", "rev-vdW-DF2 single point on a slab in our DFT code, with a search for lower electronic states, 4 runs (84 to 85 atoms): 45 to 767 s each on 16 vCPUs (AMD EPYC, Intel Xeon).", "a search for a fragment's poses with the learned potential PET-MAD (73 atoms): 43 s on 16 vCPUs (Intel Xeon).", "a search for a fragment's poses among spectators with the learned potential PET-MAD (85 atoms): 315 s on 16 vCPUs (Intel Xeon).", "r²SCAN+rVV10 single point on a slab in our DFT code, with a search for lower electronic states, 2 runs (84 to 85 atoms): 376 to 423 s each on 16 vCPUs (AMD EPYC, Intel Xeon).", "optB88-vdW single point on a slab in our DFT code, with a search for lower electronic states, 2 runs (84 to 85 atoms): 122 to 180 s each on 16 vCPUs (Intel Xeon).", "RPBE single point on a slab in our DFT code, with a search for lower electronic states, 2 runs (84 to 85 atoms): 50 to 126 s each on 16 vCPUs (AMD EPYC, Intel Xeon).", "rev-vdW-DF2 force constants of an adsorbate by finite differences in our DFT code (85 atoms): 133 s on 16 vCPUs (Intel Xeon)."]}